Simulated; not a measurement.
{"formula": "La6SnAs2Se3", "space_group": "C2/m", "property": "optical response and colour of a metal", "method": {"name": "r²SCAN+rVV10", "program": "dft", "known_error": "In our tests on 21 metals, its reflectance near 633 nm missed the measured one by 4 percentage points in the median, but by 19 to 28 in copper, TiN and AuAl₂, and in an earlier test by 38 in VN."}, "notes": ["The spectrum is that of independent particles, without local fields or spin–orbit coupling. The free electrons' damping isn't calculated, but taken as 0.1 eV. The transitions between bands are smeared by 0.1 eV, and their lifetimes, which would smooth peaks and dips, are left out.", "A reflectance is a flat surface's at normal incidence, and the colour is that of its mirror reflection in daylight. They and ε are means over polarisations. The film is free-standing and has that mean ε, and the sunlight is AM1.5G. The sphere is far smaller than the wavelength, and a value for a range is a mean over photon energy. The dip is the lowest clear local minimum from 390 to 750 nm, and its place is only rough.", "r²SCAN+rVV10 misplaces the f levels of La, so the transitions from or to them are unreliable.", "The lowest plasmon is taken as the first energy at which ε₁ rises through zero with an ε₂ under 2, or under 5 if that zero is sharp. The strongest peak of energy loss can lie far higher. Over 8 eV ε₁ often grazes zero, so the plasmon can be many eV wide, and another zero could have counted. Its energy hasn't been tested against measurement."], "values": {"unscreened_plasma_energy_of_free_electrons_eV": 3.32, "least_unscreened_plasma_energy_over_polarisations_eV": 3.24, "polarisation_of_plasmon_and_onset": "none, as they are those of the mean ε", "lowest_plasmon_eV": 11.64, "interband_onset_eV": null, "reflectance_percent": {"450 nm": 31, "550 nm": 27, "633 nm": 25, "650 nm": 25}, "permittivity_at_633_nm": {"ε1": 5.0, "ε2": 5.1}, "dip_in_reflectance": {"wavelength_nm": 610, "reflectance_percent": 24}, "interband_ε2": {"0.5 eV": 6.5, "0.75 eV": 3.4, "1 eV": 3.6, "1.25 eV": 5.4, "1.5 eV": 6.2, "2 eV": 4.8, "3 eV": 7.1, "5 eV": 7.4}, "colour_CIELAB": {"L*": 59, "a*": -2, "b*": -6, "C*": 6}, "sunlight_absorbed_by_an_opaque_piece_percent": 66, "daylight_through_a_10_nm_film_percent": 56, "width_of_hyperbolic_range_eV": 0.0, "absorption_of_a_small_sphere_in_water_um2_per_um3": {"400 to 700 nm": 13, "700 to 1350 nm": 12}, "mean_interband_ε2_from_800_to_2500_nm": 4.6}, "structure": {"cell": {"a": 19.109, "b": 4.397, "c": 8.758, "beta": 102.97}, "sites": [["La", "4i", 0.1686, 0, 0.0908], ["La", "4i", 0.1689, 0, 0.5781], ["La", "4i", 0.4975, 0, 0.7434], ["Sn", "2a", 0, 0, 0], ["As", "4i", 0.3316, 0, 0.6641], ["Se", "2c", 0, 0, 0.5], ["Se", "4i", 0.3338, 0, 0.1683]], "relaxed_in": "r²SCAN+rVV10", "starting_structure": "a calculated one from the Alexandria database"}, "ground_state": {"method": "r²SCAN+rVV10", "program": "dft", "energy_above_hull_meV_per_atom": 18, "magnetic_order": "none"}, "notes_on_the_results": {"notes": ["The free electrons' plasma energy is 3.32 eV (3.4 at 41° from a, 3.3 along b and 3.2 at 28° from c). The mean ε₁ first rises through zero at 1.03 eV, but with an ε₂ of 4.8 that is too damped to count as a plasmon. With such a loss a zero counts only if its width is under a fifth of its energy, and this one's width is 0.38 eV. The lowest zero that is sharp, or has little loss, is the plasmon at 11.64 eV.", "Up to 8 eV, the mean ε₂ of the transitions between bands has local peaks of 6.2 at 1.5 eV, 7.6 at 2.8 eV and 8.6 at 4.1 eV. It is already over 1 at 0.3 eV, the lowest energy that is looked at, so no onset is given. A clear window, in which it stays under 1 just above the plasmon, is looked for only where the plasmon lies under 5 eV.", "At 633 nm, depending on the polarisation, the reflectance runs from 22 to 26%, a contrast of 4 points.", "Between 0.5 and 5 eV, a small sphere of it in water absorbs with its most prominent peak at 0.93 eV, where its cross-section for each volume is 20 μm² per μm³ and ε is −3.2 + 3.8i for the polarisation that absorbs most. By 5 eV that cross-section has risen further, to 44. The sphere's plasmon needs ε₁ near −3.5 and a small ε₂.", "From 6.56 eV to 6.83 eV, ε₁ is negative for one polarisation and positive for another, and that is the widest of several such stretches. But to count as hyperbolic it has to be larger in size than ε₂ in both, and no such range is 0.05 eV wide. Within that stretch it comes nearest at 6.72 eV, where ε is −0.89 + 8.3i at 45° from a and 0.85 + 8.0i at 32° from c."]}, "run_times": {"this_property": ["r²SCAN+rVV10 single point with independent-particle optics (12 atoms, 200 k-points, 100-point k-mesh for the optics, 249 bands, k·p interpolation between the k-points): 2.1 min on 16 vCPUs (AMD EPYC)."]}}